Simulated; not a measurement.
{"formula": "Sc4GaSnO", "space_group": "Cmcm", "property": "electric field gradients and quadrupole couplings", "method": {"name": "r²SCAN", "program": "dft", "known_error": "In our tests on 74 crystals, none a known magnet or with a U, 83 quadrupole couplings lay typically 10% from the measured ones, but small ones can be far off, and in four salts with nearly degenerate d orbitals Fe's Mössbauer splittings were mostly 1.6 to 3 times too large."}, "notes": ["The gradients are for atoms at rest. Vzz is the tensor's principal value of largest size. A coupling is the size of eQVzz/h, for the isotope's tabulated quadrupole moment Q (Stone, IAEA, INDC(NDS)-0833, 2021). A site's number counts its element's sites in the structure's order.", "Spin–orbit coupling is left out, which can move the gradients at and beside Sn. In our tests it moved some heavy elements' by next to nothing, and Bi's in Bi₂Se₃ by over half.", "The gradients are those of the magnetic state, whose order, uneven filling of the orbitals or slight distortion can give a site a gradient or an asymmetry that the structure's symmetry forbids. Where it makes a site's atoms differ, the largest is given. An NQR line leaves out the hyperfine field of that order, which would split it."], "caution": "Some of these results are doubtful; see the notes after them.", "values": {"sites": {"Sc1": {"Vzz_1e21_V_per_m2": -0.51, "asymmetry": 0.79, "isotope": "45Sc", "quadrupole_coupling_size_MHz": 2.73, "highest_NQR_line_MHz": 0.545}, "Sc2": {"Vzz_1e21_V_per_m2": -0.53, "asymmetry": 0.04, "isotope": "45Sc", "quadrupole_coupling_size_MHz": 2.79, "highest_NQR_line_MHz": 0.599}, "Sc3": {"Vzz_1e21_V_per_m2": -3.48, "asymmetry": 0.49, "isotope": "45Sc", "quadrupole_coupling_size_MHz": 18.5, "highest_NQR_line_MHz": 3.87}, "Ga": {"Vzz_1e21_V_per_m2": -2.59, "asymmetry": 0.11, "Vzz_axis": "along b (towards a neighbouring Sc)", "isotope": "69Ga", "quadrupole_coupling_size_MHz": 10.7, "highest_NQR_line_MHz": 5.36}, "Sn": {"Vzz_1e21_V_per_m2": -3.53, "asymmetry": 0.05}, "O": {"Vzz_1e21_V_per_m2": 3.33, "asymmetry": 0.02, "isotope": "17O", "quadrupole_coupling_size_MHz": 2.06, "highest_NQR_line_MHz": 0.619}}}, "structure": {"cell": {"a": 5.994, "b": 15.123, "c": 6.002}, "sites": [["Sc", "4c", 0, 0.0762, 0.25], ["Sc", "4c", 0, 0.4115, 0.25], ["Sc", "8d", 0.25, 0.25, 0], ["Ga", "4c", 0, 0.8859, 0.25], ["Sn", "4c", 0, 0.6062, 0.25], ["O", "4c", 0, 0.2516, 0.25]], "relaxed_in": "r²SCAN", "starting_structure": "a calculated one from the Alexandria database"}, "ground_state": {"method": "r²SCAN", "program": "dft", "energy_above_hull_meV_per_atom": 65, "magnetic_order": "ferromagnetic"}, "notes_on_the_results": {"notes": ["By Löwdin's projections, Ga's p orbital along the axis of Vzz holds 1.04 electrons, and the two across it 0.97 each on average. These counts move charge from anions to cations, so they compare only between sites with like neighbours, and to about 0.03 electron. In our tests an imbalance of under 0.2 electron followed the gradient poorly.", "At Sc1, Sc2, Sc3, Sn and O, a coarser mesh of k-points may change the gradient by up to a quarter, or by 0.04 × 10²¹ V/m² where it is small.", "The remaining notes are on the crystal's structure and ground state.", "DFT often gives a metal weak moments that the real one lacks, so this one's may not be real."]}, "run_times": {"this_property": ["r²SCAN single point with electric field gradients, 2 runs (14 atoms, spin-polarised): 63 s (320 k-points) and 76 s (864 k-points) on 16 vCPUs (Intel Xeon).", "r²SCAN single point (14 atoms, 320 k-points, spin-polarised): 63 s on 16 vCPUs (Intel Xeon).", "Together these used 54 vCPU-minutes."]}}